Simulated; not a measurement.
{"formula": "Li8PbO6", "space_group": "R-3", "property": "surface energy and band edges", "of": {"face": "(2 -1 -1 3)", "termination": "Li, with Li at 0.13 Å, Li at 0.28 Å and 2 O at 0.63 Å beneath it as cut"}, "method": {"name": "r²SCAN on a slab, with HSE06 for the band edges that are marked so", "program": "dft", "known_error": "In our tests on ten faces, ionisation energies were on average 0.4 eV off in HSE06 and 0.8 in r²SCAN, and up to 1.1 and 1.7 too low (MgO), and seven faces' affinities 0.3 and 0.4 eV off on average, and up to 0.9 and 1.2; the surface energy is untested."}, "notes": ["The band edges are the crystal's own, and leave out the face's states in the gap.", "The cut breaks 14.2 Li–O (1.87 to 2.12 Å) and 3.5 Pb–O (2.19 Å) bonds per nm², besides 3.5 Li–O (2.49 Å) contacts, for the two new faces together.", "The slab is bare and stoichiometric. A learned potential (PET-OMat) chose its cut and starting positions, from which r²SCAN relaxed it, with its middle held. A reconstruction may have been missed.", "The remaining notes are on the crystal's structure and ground state.", "The gap in r²SCAN is typically 20 to 30% too narrow, by our tests."], "values": {"surface_energy_J_per_m2": 0.77, "ionisation_energy_eV": 5.03, "electron_affinity_eV": 1.94, "ionisation_energy_hse06_eV": 5.68, "electron_affinity_hse06_eV": 1.6, "gap_at_face_eV": 2.22, "filled_surface_states_above_valence_top_eV": 0.25, "empty_surface_states_below_conduction_bottom_eV": 0.63, "tensile_surface_stress_averaged_over_directions_N_per_m": 1.7, "outer_atoms_move_out_from_slab_middle_A": {"Li": -0.01}}, "structure": {"cell": {"a": 5.521, "c": 15.626}, "sites": [["Li", "6c", 0, 0, 0.3491], ["Li", "18f", 0.0199, 0.3712, 0.8787], ["Pb", "3a", 0, 0, 0], ["O", "18f", 0.0083, 0.3559, 0.7507]], "relaxed_in": "r²SCAN", "starting_structure": "a measured one from the Crystallography Open Database", "slab": {"atoms": 120, "thickness_A": 19.5, "surface_cell": {"a": 6.11, "b": 9.56, "gamma": 74.9}}}, "ground_state": {"method": "r²SCAN", "program": "dft", "energy_above_hull_meV_per_atom": 0, "magnetic_order": "none"}, "notes_on_the_results": {"notes": ["The values leave out spin–orbit coupling, which takes the crystal's gap from 3.10 to 3.12 eV, and can move both band edges."]}, "run_times": {"this_property": ["The learned potential PET-OMat, first guess at the structure, which DFT may not use (15 atoms): 10 s on 4 vCPUs (Intel Xeon).", "The learned potential PET-OMat, screening and relaxations of candidate slabs, 3 runs (at most 128 atoms): from 79 s (1 face) to 6.7 min (14 faces) on 16 vCPUs, summing to 9.6 min.", "r²SCAN relaxation in a fixed cell (30 atoms, 9 k-points, cell with vacuum, 5 steps): 14 s on 4 vCPUs (Intel Xeon 6975P-C).", "r²SCAN relaxation in a fixed cell, 5 runs (cell with vacuum): from 11 s (45 atoms, 9 k-points, 5 steps) to 60 s (135 atoms, 4 k-points, 6 steps) on 16 vCPUs (Intel Xeon), summing to 3.1 min.", "r²SCAN single point, 6 runs: from 6 s (15 atoms, 80 k-points) to 21 s (45 atoms, 16 k-points, cell with vacuum) on 4 vCPUs (Intel Xeon), summing to 79 s.", "r²SCAN single point, 6 runs (cell with vacuum): from 20 s (75 atoms, 12 k-points) to 77 s (120 atoms, 12 k-points) on 16 vCPUs (Intel Xeon), summing to 3.5 min.", "r²SCAN single point with band energies, 3 runs (cell with vacuum): from 13 s (45 atoms, 16 k-points, bands at 14 k-points) to 2.4 min (135 atoms, 9 k-points, bands at 17 k-points) on 16 vCPUs (Intel Xeon), summing to 4.1 min.", "r²SCAN single point with band energies, 2 runs (15 atoms, bands at 1 k-point): 5 s (50 k-points) and 5 s (4×4×4 k-mesh) on 4 vCPUs (Intel Xeon).", "HSE06 single point with band energies (15 atoms, 50 k-points, bands at 2 k-points): 24 s on 16 vCPUs (Intel Xeon).", "HSE06 single point, 3 runs (cell with vacuum): from 27 s (30 atoms, 9 k-points) to 70 s (90 atoms, 4 k-points) on 16 vCPUs (Intel Xeon), summing to 2.4 min.", "Together these used 6.3 vCPU-hours.", "These runs were for 3 cuts of its faces together."]}}